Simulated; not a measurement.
{"formula": "Ta2WRh", "space_group": "P4/mmm", "property": "Bader charges", "method": {"name": "r²SCAN, with Bader's analysis of the density", "program": "our DFT code", "known_error": "In our tests on over 100 crystals, our DFT code's and VASP's mean charges of an element differed by 0.01 e in the median, and by about 0.3 e at most, in perchlorates, where our DFT code's match a calculation with all the electrons."}, "notes": ["A Bader charge is not an oxidation state: in a salt it's usually smaller, and in an alloy it also counts how the atoms share the space.", "Our own script averages the atoms' charges, and gives any maximum of the density on a bond between two like atoms of a non-metal or metalloid to those atoms.", "Electrons between the atoms, as in an electride, count as an atom's unless the density has a maximum there.", "The values leave out spin–orbit coupling."], "values": {"mean_charges_e": {"Ta": 0.99, "W": -0.72, "Rh": -1.27}, "mean_basin_volumes_Å3": {"Ta": 14.2, "W": 18.3, "Rh": 18.7}}, "structure": {"cell": {"a": 3.224, "c": 6.297}, "sites": [["Ta", "2g", 0, 0, 0.2473], ["W", "1c", 0.5, 0.5, 0], ["Rh", "1d", 0.5, 0.5, 0.5]], "relaxed_in": "r²SCAN", "starting_structure": "a calculated one from the Alexandria database"}, "ground_state": {"method": "r²SCAN", "program": "our DFT code", "energy_above_hull_meV_per_atom": 30, "magnetic_order": "none"}, "run_times": {"this_property": ["Our DFT code, r²SCAN single point with Bader charges (4 atoms, 3,150 k-points): 19 s on 4 vCPUs (AMD EPYC)."]}}